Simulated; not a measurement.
{"formula": "LaRh2PdB", "space_group": "P4/mmm", "property": "relaxed structure and formation energy", "method": {"name": "r²SCAN", "program": "dft", "known_error": "On alloys and other crystals with few anions or none in our tests, it missed measured formation enthalpies by 0.05 eV per atom and volumes by 1.5% on average. Its competing phases and elements may have used any of our builds. Put on one zero, their energies agreed within 0.13 meV per atom in nine of ten, but about one magnetic run in fifty ended in another state."}, "notes": ["A learned potential took the relaxation's first steps, and DFT finished it. No distortion of lower symmetry was looked for, except any that an order of spins or orbitals brings, so the crystal may be unstable against one.", "The hull is built from a list of measured and predicted phases of these elements, in the same method. Most of those were relaxed by a learned potential and then loosely by DFT, which in a few left the potential's cell as it was.", "In our tests the cohesive energies of 22 transition metals missed by 0.4 eV per atom on average, and a compound carries its elements' errors in proportion.", "The states at the Fermi level are averaged over about 0.1 eV.", "Our list of phases has no other structure of this formula, so none was compared."], "values": {"formation_energy_eV_per_atom": -0.747, "energy_above_hull_meV_per_atom": 13, "cohesive_energy_eV_per_atom": 5.77, "band_gap_eV": 0.0, "states_at_fermi_level_per_eV_per_atom": 0.13, "unenhanced_sommerfeld_coefficient_mJ_per_K2_per_mol_of_atoms": 0.3, "density_g_per_cm3": 9.73, "volume_Å3_per_atom": 15.77, "magnetic_order": "none", "dimensions_of_bonding": 3, "is_polar": false, "nearest_neighbours_Å": {"Rh–B": 2.14, "Pd–B": 2.16, "La–Pd": 3.02}, "neighbours": {"La": "4 Pd at 3.02 Å and 8 Rh at 3.04 Å [cuboctahedron]", "Rh": "2 B at 2.14 Å (180° apart), 4 Rh at 3.02 Å, 4 La at 3.04 Å and 4 Pd at 3.04 Å", "Pd": "2 B at 2.16 Å (180° apart), 4 La at 3.02 Å and 8 Rh at 3.04 Å", "B": "4 Rh at 2.14 Å and 2 Pd at 2.16 Å [BRh₄Pd₂ octahedron]"}, "lowest_mixture_of_other_formulas": [{"formula": "LaRh3B", "space_group": "Pm-3m", "share_of_atoms": 0.4, "formation_energy_eV_per_atom": -0.733, "structure_is_from": "the Materials Project"}, {"formula": "LaPd3", "space_group": "Pm-3m", "share_of_atoms": 0.267, "formation_energy_eV_per_atom": -0.82, "structure_is_from": "the Materials Project"}, {"formula": "La2Rh5B4", "space_group": "Fmmm", "share_of_atoms": 0.22, "formation_energy_eV_per_atom": -0.762, "structure_is_from": "the Materials Project"}, {"formula": "La2Rh9B6", "space_group": "P6/mmm", "share_of_atoms": 0.113, "formation_energy_eV_per_atom": -0.709, "structure_is_from": "the Materials Project"}], "energy_above_that_mixture_meV_per_atom": 13}, "structure": {"cell": {"a": 4.275, "c": 4.314}, "sites": [["La", "1a", 0, 0, 0], ["Rh", "2e", 0, 0.5, 0.5], ["Pd", "1c", 0.5, 0.5, 0], ["B", "1d", 0.5, 0.5, 0.5]], "relaxed_in": "r²SCAN", "before_relaxation": {"source": "a calculated one from the Open Quantum Materials Database", "space_group": "P4/mmm", "cell": {"a": 4.302, "c": 4.329}, "sites": [["La", "1a", 0, 0, 0], ["Rh", "2e", 0, 0.5, 0.5], ["Pd", "1c", 0.5, 0.5, 0], ["B", "1d", 0.5, 0.5, 0.5]]}}, "notes_on_the_results": {"notes": ["The formation energy is relative to double hcp La, fcc Rh, fcc Pd (ferromagnetic in r²SCAN, unlike the real metal; the moments lower that metal by about 10 meV per Pd atom) and α-rhombohedral B.", "No lower state came from starting with parallel spins."]}, "run_times": {"relaxation_and_ground_state": ["The learned potential PET-MAD, first guess at the structure, which DFT may not use (5 atoms): 17 s on 4 vCPUs (Intel Xeon).", "r²SCAN single point, 5 runs (5 atoms): from 4 s (392 k-points, light settings) to 8 s (392 k-points, spin-polarised, light settings) on 4 vCPUs (AMD EPYC), summing to 32 s.", "r²SCAN relaxation (5 atoms, 432 k-points, 4 steps): 10 s on 4 vCPUs (AMD EPYC).", "r²SCAN single point with band energies (5 atoms, 588 k-points, bands at 258 k-points): 14 s on 4 vCPUs (AMD EPYC).", "Together these used 4.9 vCPU-minutes."]}}